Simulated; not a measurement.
{"formula": "BaMg(CO3)2", "space_group": "R-3m", "property": "Seebeck coefficient against doping and temperature", "of": {"carriers": "electrons"}, "method": {"name": "Boltzmann equation at a constant relaxation time, on HSE06's bands with spin–orbit coupling, as our own script fitted them to its levels and r²SCAN's", "program": "The DFT code and BoltzTraP2 26.3.1", "known_error": "In our only tests with gaps over 1 eV in r²SCAN, on three oxides and TiCoSb, whose gaps reach 2.2 eV, it fell short of all 14 measured coefficients, typically by a third."}, "notes": ["BoltzTraP2 interpolated the bands from 100 k-points that symmetry leaves distinct, and misses further points near the edges by about 1 meV.", "Each mass is that of one parabolic band with as many electrons and the same conductivity or Seebeck coefficient.", "The values without an axis are for grains of all orientations side by side.", "While one sign of carrier conducts, the coefficient depends on how the relaxation time changes with energy, and not on its length. The second set of values has scattering in proportion to the density of states, which in doped crystals missed measurements by more, nearly always falling short, and sometimes had the wrong sign.", "Doping only moves the Fermi level in the static crystal's bands, which is crude at 10²¹ per cm³. Phonon drag and polarons are left out, and whether the crystal can be so doped or so heated isn't calculated.", "The remaining notes are on the crystal's structure and ground state.", "The gap in r²SCAN is typically 20 to 30% too narrow, by our tests."], "values": {"net_doping_per_cm3": [1e+18, 1e+19, 1e+20, 1e+21], "seebeck_coefficient_microvolt_per_K": {"300 K": [-492, -298, -137, -43], "600 K": [-606, -410, -224, -82], "900 K": [-670, -472, -280, -116]}, "seebeck_coefficient_with_scattering_by_density_of_states_microvolt_per_K": {"300 K": [-423, -230, -75, -23], "600 K": [-526, -330, -153, -45], "900 K": [-592, -395, -207, -66]}, "seebeck_coefficient_by_axis_microvolt_per_K": {"a": {"300 K": [-495, -302, -143, -44], "600 K": [-613, -416, -230, -84], "900 K": [-676, -478, -285, -119]}, "c": {"300 K": [-487, -293, -130, -41], "600 K": [-598, -401, -216, -78], "900 K": [-661, -463, -271, -109]}}, "conductivity_over_relaxation_time_1e18_per_ohm_m_s": {"300 K": [0.032, 0.32, 3.1, 29], "600 K": [0.031, 0.31, 3.1, 28], "900 K": [0.03, 0.3, 2.9, 27]}, "conductivity_over_relaxation_time_by_axis_1e18_per_ohm_m_s": {"a": {"300 K": [0.027, 0.27, 2.7, 26], "600 K": [0.027, 0.27, 2.7, 26], "900 K": [0.026, 0.26, 2.6, 25]}, "c": {"300 K": [0.044, 0.43, 4.1, 33], "600 K": [0.04, 0.39, 3.8, 32], "900 K": [0.036, 0.36, 3.5, 31]}}, "fermi_level_above_the_conduction_band_bottom_eV": {"300 K": [-0.08, -0.02, 0.07, 0.28], "600 K": [-0.22, -0.1, 0.04, 0.27], "900 K": [-0.39, -0.21, -0.02, 0.25]}, "conductivity_mass_in_electron_masses": {"300 K": [0.87, 0.88, 0.89, 0.99], "600 K": [0.91, 0.91, 0.92, 1.0], "900 K": [0.95, 0.95, 0.96, 1.0]}, "seebeck_mass_in_electron_masses": {"300 K": [0.99, 1.0, 1.2, 1.4], "600 K": [1.2, 1.2, 1.3, 1.4], "900 K": [1.3, 1.3, 1.3, 1.4]}, "highest_power_factor_over_relaxation_time_1e10_W_per_m_K2_s": {"300 K": 6.7, "600 K": 20, "900 K": 37}, "doping_at_that_power_factor_per_cm3": {"300 K": 3e+20, "600 K": 5e+20, "900 K": 7e+20}, "seebeck_coefficient_at_that_power_factor_microvolt_per_K": {"300 K": -91, "600 K": -120, "900 K": -134}, "with_a_coefficient_of_at_least_100_microvolt_per_K": {"highest_power_factor_over_relaxation_time_1e10_W_per_m_K2_s": {"300 K": 6.6}, "doping_at_that_power_factor_per_cm3": {"300 K": 2e+20}, "seebeck_coefficient_at_that_power_factor_microvolt_per_K": {"300 K": -102}}, "gap_of_these_bands_eV": 6.04}, "structure": {"cell": {"a": 5.034, "c": 16.578}, "sites": [["Ba", "3a", 0, 0, 0], ["Mg", "3b", 0, 0, 0.5], ["C", "6c", 0, 0, 0.2404], ["O", "18h", 0.1471, 0.8529, 0.2426]], "relaxed_in": "r²SCAN", "starting_structure": "a calculated one from the Materials Project"}, "ground_state": {"method": "r²SCAN", "program": "dft", "energy_above_hull_meV_per_atom": 2, "magnetic_order": "none"}, "notes_on_the_results": {"notes": ["The bands are r²SCAN's, corrected by a fit to HSE06's own levels at 56 k-points. Near the edges the fit misses a point that is left out of it by about 1 meV, on average.", "The bands have a gap of 6.04 eV, against a gap of 4.75 eV in r²SCAN with spin–orbit coupling.", "Within 0.3 eV of their bottom, the conduction bands have minima at the zone-boundary point k = (0, 0, 1.5) (one valley) and at the zone-boundary point k = (0, 0, 1.5) (one valley, 0.08 eV higher). Here k is in the reciprocal axes of the conventional cell. Valleys with a barrier of under 15 meV between them count as one.", "The highest power factor is sought among the dopings of 10¹⁷ to 10²¹ per cm³ that give the coefficient the carriers' own sign, and leave the Fermi level within 0.5 eV of the gap. At 300 K its coefficient is under 100 μV/K in size, so the carriers' own conduction of heat would leave a poor thermoelectric."]}, "run_times": {"this_property": ["r²SCAN+SOC single point with band energies, 2 runs (10 atoms, 108 k-points): 6 s (bands at 40 k-points) and 15 s (bands at 84 k-points) on 16 vCPUs (AMD EPYC).", "r²SCAN+SOC single point with band energies, 3 runs (10 atoms, 108 k-points): from 11 s (bands at 3 k-points) to 13 s (bands at 9 k-points) on 4 vCPUs (AMD EPYC), summing to 37 s.", "Gaussian-process model of a hybrid's correction to the bands, 3 runs: 1 s each on 4 vCPUs (Intel Xeon), summing to 3 s.", "HSE06+SOC single point with band energies, 2 runs (10 atoms, 50 k-points, light settings): 54 s (bands at 20 k-points) and 63 s (bands at 26 k-points) on 16 vCPUs (AMD EPYC).", "BoltzTraP2, band interpolation and Boltzmann transport (10 atoms, 5 bands, 100 irreducible k-points): 5 s on 4 vCPUs (Intel Xeon).", "BoltzTraP2, band interpolation and search for valleys (10 atoms, 5 bands, 100 irreducible k-points): 2 s on 4 vCPUs (Intel Xeon).", "Together these used 40 vCPU-minutes."]}}